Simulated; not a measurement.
{"formula": "CaAl4O7", "space_group": "C2/c", "property": "effective masses", "method": {"name": "r²SCAN without spin–orbit coupling or phonons, as the bare bands' conductivity masses, averaged over each edge's carriers at 300 K", "program": "The DFT code and BoltzTraP2 26.3.1", "known_error": "We have no test on bands as narrow as its holes', whose masses depend strongly on the functional, and whose real carriers often hop as small polarons, while in our tests the electrons' masses of 12 semiconductors were 8% off HSE06's."}, "notes": ["A carrier's mass is the harmonic mean over directions.", "The distance to the next band is the least at one k-point, among the states within 0.1 eV of the edge.", "Coordinates of k are in the reciprocal axes of the conventional cell.", "The remaining notes are on the crystal's structure and ground state.", "A crystal with this formula and space group has been made, but this one began from another, predicted structure, and needn't have the same arrangement of atoms.", "The gap in r²SCAN is typically 20 to 30% too narrow, by our tests."], "structure": {"cell": {"a": 12.647, "b": 9.104, "c": 5.207, "beta": 98.29}, "sites": [["Ca", "4e", 0, 0.1456, 0.25], ["Al", "8f", 0.1099, 0.4414, 0.5077], ["Al", "8f", 0.1704, 0.0938, 0.7213], ["O", "4e", 0, 0.4954, 0.25], ["O", "8f", 0.1147, 0.041, -0.0057], ["O", "8f", 0.1167, 0.2557, 0.5839], ["O", "8f", 0.1908, 0.4416, 0.2343]], "relaxed_in": "r²SCAN", "starting_structure": "a calculated one from the Open Quantum Materials Database"}, "values": {"electron_mass_mₑ": 0.47, "electron_masses_by_direction_mₑ": {"at 39° from the normal to the bc plane": 0.46, "along b": 0.46, "at 39° from c": 0.47}, "electron_density_of_states_mass_mₑ": 0.46, "effective_density_of_conduction_states_at_300_K_per_cm3": 7.8e+18, "conduction_bottom_at": "Γ", "distance_to_the_next_conduction_band_eV": 2.17, "hole_mass_mₑ": 5.6, "hole_masses_by_direction_mₑ": {"at 17° from a": 4.2, "along b": 5.5, "at 17° from the normal to the ab plane": 8.8}, "hole_density_of_states_mass_mₑ": 7.3, "effective_density_of_valence_states_at_300_K_per_cm3": 5e+20, "valence_top_at": "zone-boundary point k = (1, 0, 0)", "distance_to_the_next_valence_band_eV": 0.0}, "ground_state": {"method": "r²SCAN", "program": "dft", "energy_above_hull_meV_per_atom": 52, "magnetic_order": "none"}, "notes_on_the_results": {"notes": ["The remaining notes are on the crystal's structure and ground state.", "Another structure of this formula, a measured one (COD 3500014) in space group C2/c too but with its atoms arranged differently, lies 49 meV per atom below the crystal."]}, "run_times": {"this_property": ["r²SCAN single point with band energies, 5 runs (24 atoms, 30 k-points): from 8 s (bands at 57 k-points) to 23 s (bands at 320 k-points) on 16 vCPUs (AMD EPYC), summing to 78 s.", "BoltzTraP2, band interpolation and Boltzmann transport (24 atoms, 7 bands, 480 irreducible k-points): 5 s on 4 vCPUs (AMD EPYC).", "Together these used 21 vCPU-minutes."]}}